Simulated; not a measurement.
{"formula": "Y0.75Sr0.25B6", "space_group": "Pm-3m", "property": "random alloy", "of": {"alloy": "Y1-xSrxB6", "x": 0.25}, "method": {"name": "r²SCAN on a special quasirandom cell of 112 atoms, at 0 K and without the entropy of mixing", "program": "The DFT code, and icet 4.0 for the arrangement", "known_error": "We have no test on such alloys, and in our tests on eight alloys of two metals, the mixing energy missed the measured or fitted one by 17 meV per atom on average, and by 48 in Cu–Au."}, "notes": ["In our tests two codes' mixing energies differed by up to 1.3 meV per atom, which here would be 0.05 eV in the interaction parameter.", "Neither end member was found to have moments, and the cell was calculated without spin.", "The cell holds only 4 Sr atoms, so it is a rough stand-in for a random alloy.", "The distances are means over each shared site's 24 nearest atoms."], "structure": {"cell": {"a": 4.111}, "sites": [[{"Y": 0.75, "Sr": 0.25}, "1a", 0, 0, 0], ["B", "6f", 0.1998, 0.5, 0.5]], "relaxed_in": "r²SCAN", "starting_structure": "one between the relaxed YB6 and SrB6, both begun in the structure of YB6, which is a calculated one from the Materials Project"}, "values": {"mixing_energy_meV_per_atom": -5.4, "interaction_parameter_eV_per_shared_site": -0.203, "formation_energy_eV_per_atom": -0.485, "density_g_per_cm3": 3.67, "volume_Å3_per_atom": 9.93, "volume_above_vegards_law_percent": -0.2, "mean_nearest_neighbour_distances_Å": {"Y–B": 3.02, "Sr–B": 3.03}}, "ground_state": {"method": "r²SCAN", "program": "dft", "energy_above_hull_meV_per_atom": 6}, "notes_on_the_results": {"notes": ["Among measured and predicted phases the hull is of SrYB12 (P4/mmm), YB4 (P4/mbm) and YB12 (Fm-3m), and lies 11 meV per atom below the end members in this structure, from which the mixing energy is taken.", "The mixing energy takes the end members on the cell's own k-points, and would be −5.2 meV per atom with them on their usual meshes. In our tests on small cells of metals, the k-points left errors of up to 4 meV per atom in the mixing energy.", "The structure is the supercell's average, in YB6's symmetry, and the atoms lie up to 0.10 Å from its sites. A learned potential took the relaxation's first steps, and DFT finished it.", "The formation energy is relative to hcp Y (ferromagnetic in r²SCAN, unlike the real metal; the moments lower that metal by about 40 meV per Y atom), fcc Sr (ferromagnetic in r²SCAN, unlike the real metal; the moments lower that metal by about 8 meV per Sr atom) and α-rhombohedral B."]}, "run_times": {"this_property": ["r²SCAN single point, 4 runs (7 atoms): from 3 s (500 k-points, light settings) to 4 s (500 k-points, spin-polarised, light settings) on 4 vCPUs (AMD EPYC), summing to 15 s.", "r²SCAN relaxation (7 atoms, 9×9×9 k-mesh, 6 steps): 5 s on 4 vCPUs (AMD EPYC).", "r²SCAN single point with band energies (7 atoms, 686 k-points, bands at 140 k-points): 4 s on 4 vCPUs (AMD EPYC).", "The learned potential PET-MAD, first guess at the structure, which DFT may not use (7 atoms): 19 s on 4 vCPUs (AMD EPYC).", "r²SCAN single point, 6 runs (7 atoms): from 3 s (256 k-points, light settings) to 8 s (12×12×12 k-mesh) on 4 vCPUs (AMD EPYC), summing to 32 s.", "r²SCAN single point (112 atoms, 108 k-points): 3.4 min on 16 vCPUs (AMD EPYC).", "r²SCAN relaxation (7 atoms, 500 k-points, 6 steps): 8 s on 4 vCPUs (AMD EPYC).", "r²SCAN relaxation (112 atoms, 60 k-points, 5 steps): 3.6 min on 16 vCPUs (AMD EPYC).", "r²SCAN single point with band energies, 4 runs (7 atoms, 500 k-points): from 3 s (bands at 6 k-points) to 6 s (bands at 339 k-points) on 4 vCPUs (AMD EPYC), summing to 17 s.", "The learned potential PET-MAD, relaxations of the shaken end members, with the choice of their supercell (112 atoms): 35 s on 4 vCPUs (Intel Xeon).", "icet and the learned potential PET-MAD, search for a special quasirandom structure, and its relaxation to start DFT from (112 atoms): 35 s on 4 vCPUs (Intel Xeon).", "Together these used 2.1 vCPU-hours.", "Its runs, timed or not, include those on its pure end members."]}}